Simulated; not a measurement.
{"formula": "Pd9Cu2Ag", "space_group": "P4/mmm", "property": "electric field gradients and quadrupole couplings", "method": {"name": "r²SCAN", "program": "our DFT code", "known_error": "In our tests on 74 crystals, none a known magnet or with a U, 83 quadrupole couplings lay typically 10% from the measured ones, but small ones can be far off, and in four salts with nearly degenerate d orbitals Fe's Mössbauer splittings were mostly 1.6 to 3 times too large."}, "notes": ["The gradients are for atoms at rest. Vzz is the tensor's principal value of largest size. A coupling is the size of eQVzz/h, for the isotope's tabulated quadrupole moment Q (Stone, IAEA, INDC(NDS)-0833, 2021). A site's number counts its element's sites in the structure's order."], "caution": "Some of these results are doubtful; see the notes after them.", "structure": {"cell": {"a": 3.884, "c": 11.591}, "sites": [["Pd", "1a", 0, 0, 0], ["Pd", "2e", 0, 0.5, 0.5], ["Pd", "2g", 0, 0, 0.3378], ["Pd", "4i", 0, 0.5, 0.1753], ["Cu", "2h", 0.5, 0.5, 0.3372], ["Ag", "1c", 0.5, 0.5, 0]], "relaxed_in": "r²SCAN", "starting_structure": "a calculated one from the Alexandria database"}, "values": {"sites": {"Pd1": {"Vzz_1e21_V_per_m2": 2.43, "asymmetry": 0.0, "isotope": "105Pd", "quadrupole_coupling_size_MHz": 38.8, "highest_NQR_line_MHz": 11.6}, "Pd2": {"Vzz_1e21_V_per_m2": -1.57, "asymmetry": 0.88, "isotope": "105Pd", "quadrupole_coupling_size_MHz": 25.1, "highest_NQR_line_MHz": 6.78}, "Pd3": {"Vzz_1e21_V_per_m2": 1.55, "asymmetry": 0.0, "isotope": "105Pd", "quadrupole_coupling_size_MHz": 24.7, "highest_NQR_line_MHz": 7.42}, "Pd4": {"Vzz_1e21_V_per_m2": 1.75, "asymmetry": 0.24, "isotope": "105Pd", "quadrupole_coupling_size_MHz": 27.9, "highest_NQR_line_MHz": 8.28}, "Cu": {"Vzz_1e21_V_per_m2": -0.15, "asymmetry": 0.0, "Vzz_axis": "along c", "isotope": "63Cu", "quadrupole_coupling_size_MHz": 0.772, "highest_NQR_line_MHz": 0.386}, "Ag": {"Vzz_1e21_V_per_m2": 0.41, "asymmetry": 0.0}}}, "ground_state": {"method": "r²SCAN", "program": "our DFT code", "energy_above_hull_meV_per_atom": 7, "magnetic_order": "ferromagnetic", "kind_of_order_is_decided_in_this_method": false}, "notes_on_the_results": {"notes": ["The run for the nuclei lost most of the crystal's weak moments, so its values aren't those of the magnetic state.", "By Löwdin's projections, Cu's d orbitals hold 9.77 electrons, and dxy + dx²−y² − (dxz + dyz)/2 − dz² is 0.00, with z along the axis of Vzz. These counts move charge from anions to cations, so they compare only between sites with like neighbours, and to about 0.03 electron. A positive imbalance makes Vzz more positive, but uneven p orbitals, which aren't counted, often outweigh it.", "The gradient at Pd1, Pd2, Pd3 and Pd4 is what is left of large parts that cancel. In our repeats of gradients over 0.3 × 10²¹ V/m² that passed our other checks, our DFT code's and VASP's sizes differed by over a quarter at 3 of 36 sites of Pd and 12 of 55 of Pt.", "At Pd1, Pd2, Pd3, Pd4 and Ag, a coarser mesh of k-points may change the gradient by up to a quarter, or by 0.04 × 10²¹ V/m² where it is small.", "Where the asymmetry is near 1, Vzz's sign and axis say little.", "The remaining notes are on the crystal's structure and ground state.", "DFT often gives a metal weak moments that the real one lacks, so this one's may not be real."]}, "run_times": {"this_property": ["Our DFT code, r²SCAN single point with electric field gradients, 2 runs (12 atoms, spin-polarised): 39 s (486 k-points) and 97 s (1,024 k-points) on 16 vCPUs (AMD EPYC).", "Our DFT code, r²SCAN single point (12 atoms, 486 k-points, spin-polarised): 55 s on 16 vCPUs (AMD EPYC).", "Together these used 51 vCPU-minutes."]}}